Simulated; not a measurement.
{"formula": "MnSe", "space_group": "P6_3mc", "property": "dielectric response", "method": {"name": "r²SCAN finite displacements for the vibrations and the Born charges, by forces and Berry phases, and HSE06 perturbation theory for the electronic permittivity, at 0 K, in its magnetic order and averaged over that order's domains", "program": "dft", "known_error": "In our tests of this method on magnetic insulators in which HSE06 gave a value, most of them with a U, the electronic permittivity was typically 5% from the measured one (12 crystals, whose mean errors reached 10%), and the static one typically 7% (15, many measured at room temperature, whose mean errors reached 21%)."}, "notes": ["The indices and the reflectance, at normal incidence, hold well below the gap and above the vibrations, and the polarisability is by Clausius and Mossotti's relation. A single permittivity is a mean over directions, and the single index and the reflectance follow from the mean electronic permittivity. The principal indices are listed lowest first, and the birefringence is their spread.", "Tensors have x along a and y in the plane of a and b, and a Born tensor is that of the atom at its site's listed position, with a row for each direction of the field.", "The listed frequencies are harmonic, at Γ and transverse, with each degenerate set given once. Stability away from Γ wasn't calculated.", "The static permittivity is for a cell that keeps its shape, so it leaves out any part from a piezoelectric strain.", "The remaining notes are on the crystal's structure and ground state.", "r²SCAN can choose the wrong magnetic order, or give one to a crystal that really has none."], "caution": "Some of these results are doubtful; see the notes after them.", "structure": {"cell": {"a": 4.132, "c": 6.769}, "sites": [["Mn", "2b", "1/3", "2/3", 0], ["Se", "2b", "1/3", "2/3", 0.3745]], "relaxed_in": "r²SCAN", "starting_structure": "a measured one from the Crystallography Open Database"}, "values": {"static_permittivity": 7.84, "electronic_permittivity": 5.34, "ionic_permittivity": 2.5, "refractive_index": 2.31, "principal_refractive_indices": [2.301, 2.301, 2.329], "birefringence": 0.028, "reflectance_below_the_gap": 0.157, "electronic_polarisability_Å3_per_formula_unit": 7.06, "static_permittivity_tensor": [[7.67, 0, 0], [0, 7.67, 0], [0, 0, 8.17]], "electronic_permittivity_tensor": [[5.3, 0, 0], [0, 5.3, 0], [0, 0, 5.42]], "born_charges_e": [{"site": "Mn", "mean": 1.93, "tensor": [[1.9, 0, 0], [0, 1.9, 0], [0, 0, 2.0]]}, {"site": "Se", "mean": -1.93, "tensor": [[-1.9, 0, 0], [0, -1.9, 0], [0, 0, -2.0]]}], "infrared_active_frequencies_cm-1": [211, 214], "permittivity_that_each_adds": [0.91, 1.59], "other_optical_frequencies_cm-1": [46, 152, 212, 214], "highest_polar_longitudinal_frequency_cm-1": 259}, "measured": ["Measured on MnSe (α, Fm-3m): electronic permittivity 8 (between 0.1 and 1.0 eV, infrared reflectivity dispersion analysis).", "Measured on MnSe (Fm-3m): refractive index 2.83 (extrapolated to infinite wavelength).", "Measured on MnSe (Fm-3m): refractive index 2.83 (long-wavelength limit, n infinity).", "Measured on MnSe (Fm-3m): refractive index 3.12 (at 589 nm).", "Measured on MnSe (α, Fm-3m): static permittivity 22.6 (infrared reflectivity dispersion analysis)."], "ground_state": {"method": "r²SCAN", "program": "dft", "energy_above_hull_meV_per_atom": 0, "magnetic_order": "antiferromagnetic"}, "notes_on_the_results": {"notes": ["Perturbation theory here doesn't take r²SCAN with spin, so the electronic permittivity is HSE06's, on the same structure. The field's k-mesh was a little too coarse. So HSE06's response is corrected by half of the change that PBEsol+U shows from that mesh to a converged one, since HSE06's electronic permittivity changed by about that share in our tests. Uncorrected, the mean electronic permittivity is 5.25.", "Of the 2.50 that the ions add to the mean permittivity, 1.59 comes from the vibration at 214 cm⁻¹ (kinetic energy 59% Mn and 41% Se) and 0.91 from that at 211 cm⁻¹ (59% Mn and 41% Se). The polar vibrations' mean frequency, weighted by what each adds and taken over inverse squares, is 213 cm⁻¹.", "The lowest optical vibration's kinetic energy is 57% Se and 43% Mn, and the highest one's 67% Mn and 33% Se.", "For comparison, the crystal was relaxed again and calculated wholly in PBEsol, with a U of 3.9 eV on Mn. Its volume there is 2.5% larger. That gives a mean electronic permittivity of 5.85 and a static one of 8.24, with the lowest vibration at 43 cm⁻¹. That relaxation, and any run in PBEsol with phonons or Berry phases, count in this record's times, but not in its values.", "The remaining notes are on the crystal's structure and ground state.", "In its magnetic order, a distortion strains the crystal by up to 0.5%, which is averaged out in the structure that is given.", "Without a U, the gap in r²SCAN of a compound with moments on an open d shell can be several times too narrow."]}, "run_times": {"this_property": ["r²SCAN finite-difference Γ-point phonons with their ground state (8 atoms, 72 k-points, spin-polarised): 1.7 min on 16 vCPUs (AMD EPYC).", "r²SCAN single point with Berry-phase polarisation, 5 runs (8 atoms, 140 k-points, spin-polarised): 39 s to 3.3 min each on 4 vCPUs (AMD EPYC), summing to 7.1 min.", "r²SCAN single point with Berry-phase polarisation, 4 runs (8 atoms, 140 k-points, spin-polarised): 32 to 36 s each on 16 vCPUs (AMD EPYC), summing to 2.3 min.", "HSE06 single point (8 atoms, 24 k-points, spin-polarised): 1.7 min on 16 vCPUs (AMD EPYC).", "HSE06 DFPT permittivity and Born charges with their ground state (8 atoms, 24 k-points, spin-polarised): 10 min on 16 vCPUs (AMD EPYC).", "PBEsol+U single point, 3 runs (8 atoms, spin-polarised): from 6 s (54 k-points) to 17 s (180 k-points) on 4 vCPUs (AMD EPYC), summing to 37 s.", "PBEsol+U single point with band energies, 4 runs (8 atoms, 180 k-points, spin-polarised): from 18 s (bands at 15 k-points) to 53 s (bands at 79 k-points) on 4 vCPUs (AMD EPYC), summing to 2.1 min.", "PBEsol+U DFPT permittivity and Born charges with their ground state (8 atoms, 24 k-points, spin-polarised): 65 s on 4 vCPUs (AMD EPYC).", "PBEsol+U DFPT permittivity and Born charges with their ground state (8 atoms, 72 k-points, 768-point k-mesh for the field's response in a reduced basis, spin-polarised): 90 s on 16 vCPUs (AMD EPYC).", "PBEsol+U relaxation (8 atoms, 54 k-points, spin-polarised, 4 steps): 20 s on 4 vCPUs (AMD EPYC).", "PBEsol+U DFPT Γ-point phonons, permittivity and Born charges with their ground state (8 atoms, 72 k-points, 768-point k-mesh for the field's response in a reduced basis, spin-polarised): 6.0 min on 16 vCPUs (AMD EPYC).", "Together these used 7.1 vCPU-hours."]}}